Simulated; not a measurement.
{"formula": "Rb2Mn(SeO4)2·6H2O", "space_group": "P2_1/c", "property": "electric field gradients and quadrupole couplings", "method": {"name": "r²SCAN+U (U = 1.7 eV on Mn)", "program": "dft", "known_error": "In our tests on 74 crystals, none a known magnet or with a U, 83 quadrupole couplings lay typically 10% from the measured ones, but small ones can be far off, and in four salts with nearly degenerate d orbitals Fe's Mössbauer splittings were mostly 1.6 to 3 times too large."}, "notes": ["The gradients are for atoms at rest. Vzz is the tensor's principal value of largest size. A coupling is the size of eQVzz/h, for the isotope's tabulated quadrupole moment Q (Stone, IAEA, INDC(NDS)-0833, 2021). A site's number counts its element's sites in the structure's order.", "The gradients are those of the magnetic state, whose order, uneven filling of the orbitals or slight distortion can give a site a gradient or an asymmetry that the structure's symmetry forbids. Where it makes a site's atoms differ, the largest is given. An NQR line leaves out the hyperfine field of that order, which would split it.", "Our tests had no ²H. Where water or a CH₃, NH₃ or NH₄ group turns, a measured coupling is an average, and can be far smaller.", "The remaining notes are on the crystal's structure and ground state.", "In our tests on oxides of divalent Mn or Ni, the gap in r²SCAN with a U was mostly too narrow, by up to 1.8 eV.", "r²SCAN+U can choose the wrong magnetic order, or give one to a crystal that really has none."], "caution": "Some of these results are doubtful; see the notes after them.", "structure": {"cell": {"a": 6.385, "b": 12.716, "c": 9.4, "beta": 104.86}, "sites": [["Rb", "4e", 0.3433, 0.156, 0.6364], ["Mn", "2a", 0, 0, 0], ["H", "4e", 0.0077, 0.6884, 0.6516], ["H", "4e", 0.0746, 0.5999, 0.7716], ["H", "4e", 0.1001, 0.1266, 0.2489], ["H", "4e", 0.321, 0.0907, 0.2165], ["H", "4e", 0.3348, 0.6432, 0.5243], ["H", "4e", 0.345, 0.5618, 0.4012], ["Se", "4e", 0.2711, 0.6357, 0.0931], ["O", "4e", 0.0221, 0.1152, 0.8262], ["O", "4e", 0.0392, 0.678, 0.1202], ["O", "4e", 0.1713, 0.1125, 0.1702], ["O", "4e", 0.2294, 0.5666, 0.9409], ["O", "4e", 0.3016, 0.5698, 0.4936], ["O", "4e", 0.3992, 0.5602, 0.2312], ["O", "4e", 0.4296, 0.7368, 0.0854]], "relaxed_in": "r²SCAN+U (U = 1.7 eV on Mn)", "starting_structure": "a calculated one from the Materials Project"}, "values": {"sites": {"Rb": {"Vzz_1e21_V_per_m2": 1.83, "asymmetry": 0.62, "isotope": "87Rb", "quadrupole_coupling_size_MHz": 5.91, "highest_NQR_line_MHz": 3.14}, "Mn": {"Vzz_1e21_V_per_m2": -2.89, "asymmetry": 0.39, "Vzz_axis": "towards a neighbouring O", "isotope": "55Mn", "quadrupole_coupling_size_MHz": 23.1, "highest_NQR_line_MHz": 6.73}, "H1": {"Vzz_1e21_V_per_m2": 3.27, "asymmetry": 0.11, "isotope": "2H", "quadrupole_coupling_size_MHz": 0.226, "highest_NQR_line_MHz": 0.176}, "H2": {"Vzz_1e21_V_per_m2": 3.14, "asymmetry": 0.12, "isotope": "2H", "quadrupole_coupling_size_MHz": 0.217, "highest_NQR_line_MHz": 0.169}, "H3": {"Vzz_1e21_V_per_m2": 3.47, "asymmetry": 0.11, "isotope": "2H", "quadrupole_coupling_size_MHz": 0.24, "highest_NQR_line_MHz": 0.186}, "H4": {"Vzz_1e21_V_per_m2": 3.29, "asymmetry": 0.12, "isotope": "2H", "quadrupole_coupling_size_MHz": 0.227, "highest_NQR_line_MHz": 0.177}, "H5": {"Vzz_1e21_V_per_m2": 3.22, "asymmetry": 0.13, "isotope": "2H", "quadrupole_coupling_size_MHz": 0.222, "highest_NQR_line_MHz": 0.174}, "H6": {"Vzz_1e21_V_per_m2": 3.33, "asymmetry": 0.13, "isotope": "2H", "quadrupole_coupling_size_MHz": 0.23, "highest_NQR_line_MHz": 0.18}, "Se": {"Vzz_1e21_V_per_m2": -1.57, "asymmetry": 0.63}, "O1": {"Vzz_1e21_V_per_m2": -12.4, "asymmetry": 0.8, "isotope": "17O", "quadrupole_coupling_size_MHz": 7.68, "highest_NQR_line_MHz": 2.1}, "O2": {"Vzz_1e21_V_per_m2": 17.0, "asymmetry": 0.08, "isotope": "17O", "quadrupole_coupling_size_MHz": 10.5, "highest_NQR_line_MHz": 3.16}, "O3": {"Vzz_1e21_V_per_m2": -12.7, "asymmetry": 0.83, "isotope": "17O", "quadrupole_coupling_size_MHz": 7.86, "highest_NQR_line_MHz": 2.14}, "O4": {"Vzz_1e21_V_per_m2": 17.3, "asymmetry": 0.06, "isotope": "17O", "quadrupole_coupling_size_MHz": 10.7, "highest_NQR_line_MHz": 3.2}, "O5": {"Vzz_1e21_V_per_m2": -13.0, "asymmetry": 0.71, "isotope": "17O", "quadrupole_coupling_size_MHz": 8.06, "highest_NQR_line_MHz": 2.24}, "O6": {"Vzz_1e21_V_per_m2": 16.9, "asymmetry": 0.09, "isotope": "17O", "quadrupole_coupling_size_MHz": 10.5, "highest_NQR_line_MHz": 3.13}, "O7": {"Vzz_1e21_V_per_m2": 16.9, "asymmetry": 0.07, "isotope": "17O", "quadrupole_coupling_size_MHz": 10.5, "highest_NQR_line_MHz": 3.13}}}, "ground_state": {"method": "r²SCAN+U", "program": "dft", "energy_above_hull_meV_per_atom": 0, "magnetic_order": "ferromagnetic", "kind_of_order_is_decided_in_this_method": false}, "notes_on_the_results": {"notes": ["By Löwdin's projections, Mn's d orbitals hold 5.19 electrons, and dxy + dx²−y² − (dxz + dyz)/2 − dz² is −0.01, with z along the axis of Vzz. These counts move charge from anions to cations, so they compare only between sites with like neighbours, and to about 0.03 electron. A positive imbalance makes Vzz more positive, but uneven p orbitals, which aren't counted, often outweigh it.", "Where the asymmetry is near 1, Vzz's sign and axis say little.", "The remaining notes are on the crystal's structure and ground state.", "The magnetic order is undecided, since the lowest states are too close to rank with confidence."]}, "run_times": {"this_property": ["r²SCAN+U single point with electric field gradients (62 atoms, 48 k-points, spin-polarised): 62 s on 16 vCPUs (AMD EPYC).", "r²SCAN+U single point (62 atoms, 48 k-points, spin-polarised): 2.0 min on 16 vCPUs (AMD EPYC).", "Together these used 49 vCPU-minutes."]}}